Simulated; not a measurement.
{"material": "amorphous SiO₂/largely crystalline HfO₂ with an oxide layer of 50% La and 50% Nb", "family": "dipole layers between amorphous silica and largely crystalline hafnia", "design": {"dopant": "La", "codopant": "Nb", "share": 50}, "added_cations_1e14_per_cm2": {"La": 3.63, "Nb": 3.63}, "method": "Learned potentials made this structure. NEP89 quenched the two films, and PET-MAD relaxed them, and then, with every mass set to 25 u, melted the middle of the stack at 5000 K, held it at 3200 K for 4.5 ps, cooled it to 1400 K in 9 ps and then to 100 K, and relaxed it. r²SCAN at 500 eV (PAW, Γ point, dipole correction) then relaxed it for up to 12 steps, towards 0.12 eV/Å. Atoms tagged 0 stayed where the potentials put them, and those tagged 2 moved as one body. The undoped stacks' and crystalline oxides' values were calculated beforehand in the DFT code, with the same PAW files. A threshold shift is the vacuum step of a blank, which is the same stack with a layer of HfO₂, less this stack's.", "check_against_measurements": "This method missed its check: for six elements, differences between mean shifts were 0.32 V off, where 0.25 was allowed and predicting no change gives 0.44. That supports a large change's direction, and not its size. The other quantities are unchecked. No measured shift was compared for Nb.", "limits": "There is no silicon channel, gate metal or fixed charge, and the layer was put at the interface by hand. The potentials have no explicit long-range electrostatics. PET-MAD's energies favour large dipoles more than r²SCAN's do, so it probably exaggerates differences between layers. The slab's free faces can set its gap. The melt's height is fixed by an assumed volume for each oxide, which the added thickness mostly repeats.", "note": "This is one small glass. Its step scatters from glass to glass by 0.6 to 1.2 V, depending on the layer, so only the mean of many is a prediction. A state's shares are as the DFT code divides it among the atoms, and another division would give other shares.", "zero_of_the_shifts": "The blank only adds HfO₂ to HfO₂, which should shift nothing, yet its vacuum step lies 0.26 ± 0.05 V from that of the stack with no layer, for an unknown cause. So the zero of these shifts is unsure by about that much, and those from the blank were mostly more negative than the measured ones.", "threshold_shift_of_all_cells_V": {"mean": -0.347, "standard_error": 0.067, "cells": 127, "mean_from_the_stack_with_no_layer": -0.077}, "r2SCAN": {"vacuum_step_hafnia_less_silica_eV": -0.995, "slab_gap_eV": 3.485, "highest_filled_state_shares": {"O": 0.95, "Si": 0.0, "Hf": 0.05, "La": 0.0, "Nb": 0.0}, "lowest_empty_state_shares": {"O": 0.32, "Si": 0.0, "Hf": 0.03, "La": 0.02, "Nb": 0.62}, "threshold_shift_V": -0.499, "largest_force_left_eV_per_angstrom": 0.311, "dopants": {"La": {"effective_coordination_number": 5.15, "oxygen_bond_angstrom": 2.416, "share_of_its_oxygens_on_Si": 0.37, "share_of_its_oxygens_on_Hf": 0.47}, "Nb": {"effective_coordination_number": 4.07, "oxygen_bond_angstrom": 1.887, "share_of_its_oxygens_on_Si": 0.31, "share_of_its_oxygens_on_Hf": 0.38}}, "Si_O_Si_bridges": 42, "oxygens_on_one_Si": 12, "O_O_bonds": 0}, "HSE06_on_that_structure": {"vacuum_step_hafnia_less_silica_eV": -1.094, "slab_gap_eV": 4.609}, "structure_from_the_learned_potentials": {"cell_angstrom": [10.5, 10.5, 30.0], "elements": "O Si Si O O Si Si O O Si O O Si O O O O O Si O O O O O O O O O Si O O Si O O O Si Si O O O Si O O O Si O O Si O O Si Si Si O Si O O O O Si O O Si Si Si O Si Si O O O O Hf Hf O Hf Hf O O O Hf Hf O O O O O O O O O O Hf O O O Hf Hf Hf O O O O O O Hf O Hf O O O O O O O O O Hf Hf Hf O O O Hf O O O Hf O O Hf Hf Hf O O Hf O O Hf O O Hf O Hf O O La O O La O Nb Nb O O Nb O La O O O O Nb O La O O O", "tags": "100010111110100100110000101010101110111100001000010111000110101000100110121112112212122212122221121221112221121211222221211111121211212222111122111111111111111111111111", "positions_angstrom": [[10.117, 0.226, 9.883], [2.773, 7.508, 6.218], [5.548, 6.995, 7.023], [3.584, 1.217, 7.964], [2.775, 0.985, 10.609], [3.217, 6.475, 8.729], [9.537, 5.348, 10.651], [9.425, 6.221, 17.271], [4.336, 9.704, 9.584], [3.519, 2.282, 17.004], [7.629, 2.613, 9.333], [2.497, 7.604, 7.818], [2.534, 0.14, 11.981], [8.548, 8.969, 6.061], [0.393, 4.509, 6.797], [9.189, 9.241, 11.771], [6.854, 7.806, 7.535], [10.115, 5.268, 9.16], [3.968, 0.822, 9.483], [5.355, 8.466, 11.716], [9.142, 8.653, 8.631], [6.147, 5.694, 6.261], [2.276, 0.732, 5.831], [8.913, 0.657, 7.598], [0.303, 5.716, 11.541], [10.33, 0.14, 5.453], [0.439, 1.807, 14.764], [8.212, 4.478, 7.504], [8.843, 0.115, 10.935], [4.796, 1.503, 5.681], [8.715, 4.157, 11.503], [2.027, 4.667, 6.751], [3.356, 7.103, 10.232], [6.339, 5.646, 17.276], [3.593, 0.523, 13.158], [0.05, 9.358, 9.051], [6.07, 3.136, 9.474], [0.973, 10.394, 12.315], [7.378, 3.962, 14.73], [2.996, 9.08, 11.769], [6.69, 4.342, 6.962], [7.545, 0.778, 5.337], [4.416, 7.71, 6.066], [2.776, 3.269, 6.341], [6.821, 5.42, 14.32], [5.593, 3.934, 8.104], [2.401, 5.958, 5.783], [9.656, 5.201, 7.613], [9.346, 6.672, 7.002], [6.787, 5.617, 12.731], [8.824, 0.057, 6.066], [0.692, 6.203, 13.037], [0.297, 8.957, 11.82], [0.75, 8.518, 10.272], [1.202, 10.078, 6.158], [2.55, 5.073, 8.239], [4.798, 6.534, 8.383], [8.125, 6.217, 10.515], [5.09, 1.926, 9.929], [6.364, 1.635, 6.094], [6.108, 4.259, 10.644], [6.475, 1.238, 7.676], [7.31, 5.055, 11.351], [3.366, 1.736, 6.448], [7.773, 1.135, 8.66], [0.888, 9.844, 7.749], [4.076, 8.5, 10.696], [8.456, 7.984, 7.326], [6.737, 3.186, 5.849], [2.062, 5.577, 13.525], [7.586, 0.081, 9.88], [1.851, 8.677, 5.565], [4.52, 3.204, 20.514], [4.554, 2.218, 24.237], [9.817, 9.922, 20.968], [7.955, 3.043, 20.529], [1.159, 8.534, 20.474], [2.803, 1.07, 24.661], [0.975, 2.05, 18.85], [6.342, 9.474, 20.892], [2.8, 10.136, 23.134], [6.306, 10.134, 23.132], [1.622, 7.435, 18.705], [4.553, 3.471, 22.655], [4.674, 8.588, 14.838], [6.306, 8.762, 24.602], [9.804, 8.76, 24.613], [8.064, 8.723, 22.65], [2.202, 3.296, 16.708], [2.801, 6.322, 24.662], [3.904, 9.66, 18.771], [4.554, 0.747, 22.846], [9.801, 4.881, 23.138], [8.053, 5.999, 22.842], [6.304, 1.069, 24.66], [2.783, 9.986, 21.017], [8.189, 8.68, 20.511], [4.553, 7.469, 24.234], [2.902, 6.009, 19.45], [1.045, 8.723, 22.65], [8.056, 3.473, 22.653], [1.043, 4.902, 19.124], [8.543, 9.636, 18.714], [6.166, 2.14, 20.555], [1.052, 0.75, 22.845], [2.8, 4.882, 23.14], [4.552, 5.996, 22.847], [1.015, 3.368, 20.531], [6.267, 4.65, 21.008], [6.305, 3.511, 24.608], [2.75, 2.143, 20.762], [8.055, 0.75, 22.842], [4.056, 2.134, 18.565], [6.447, 10.494, 13.555], [1.052, 3.472, 22.658], [2.799, 8.762, 24.602], [6.303, 6.321, 24.661], [8.055, 2.217, 24.236], [6.303, 4.883, 23.137], [6.248, 5.716, 19.252], [4.554, 8.721, 22.65], [4.441, 4.628, 19.036], [9.992, 7.397, 20.485], [2.685, 0.735, 19.276], [9.759, 4.632, 20.98], [1.085, 9.951, 19.005], [9.824, 2.122, 20.812], [8.055, 7.469, 24.233], [2.767, 4.674, 21.018], [9.799, 3.509, 24.612], [9.849, 0.756, 19.286], [5.695, 7.238, 16.178], [1.05, 7.47, 24.234], [2.82, 7.405, 20.914], [9.8, 6.317, 24.662], [9.803, 10.131, 23.136], [9.803, 1.066, 24.663], [1.051, 5.998, 22.846], [4.456, 8.774, 20.495], [1.016, 7.23, 15.782], [8.013, 4.444, 19.016], [9.656, 5.808, 19.287], [2.803, 3.512, 24.613], [1.052, 2.216, 24.24], [9.973, 5.804, 14.088], [2.657, 0.854, 16.94], [7.08, 3.172, 17.018], [8.702, 1.332, 11.935], [6.691, 8.89, 16.848], [8.78, 2.187, 13.884], [4.848, 7.132, 19.459], [9.705, 6.959, 15.63], [8.21, 9.967, 16.792], [8.202, 1.834, 18.823], [5.275, 5.72, 14.774], [0.502, 2.147, 16.541], [7.75, 6.996, 19.591], [2.387, 8.791, 16.947], [9.579, 3.245, 16.572], [3.793, 6.881, 16.848], [9.223, 8.84, 15.682], [0.645, 7.839, 12.921], [4.987, 9.605, 13.302], [10.082, 0.544, 17.147], [3.128, 5.116, 15.404], [4.695, 2.894, 16.124], [7.548, 6.691, 15.069], [7.686, 1.025, 15.942]]}, "structure_after_r2SCAN": {"cell_angstrom": [10.5, 10.5, 30.0], "elements": "O Si Si O O Si Si O O Si O O Si O O O O O Si O O O O O O O O O Si O O Si O O O Si Si O O O Si O O O Si O O Si O O Si Si Si O Si O O O O Si O O Si Si Si O Si Si O O O O Hf Hf O Hf Hf O O O Hf Hf O O O O O O O O O O Hf O O O Hf Hf Hf O O O O O O Hf O Hf O O O O O O O O O Hf Hf Hf O O O Hf O O O Hf O O Hf Hf Hf O O Hf O O Hf O O Hf O Hf O O La O O La O Nb Nb O O Nb O La O O O O Nb O La O O O", "tags": "100010111110100100110000101010101110111100001000010111000110101000100110121112112212122212122221121221112221121211222221211111121211212222111122111111111111111111111111", "positions_angstrom": [[10.147, 0.25, 9.849], [2.773, 7.508, 6.218], [5.548, 6.995, 7.023], [3.584, 1.217, 7.964], [2.764, 0.997, 10.539], [3.217, 6.475, 8.729], [9.418, 5.409, 10.62], [8.792, 6.537, 17.459], [4.326, 9.712, 9.496], [2.821, 2.582, 17.264], [7.624, 2.623, 9.323], [2.497, 7.604, 7.818], [2.594, 0.207, 11.945], [8.548, 8.969, 6.061], [0.393, 4.509, 6.797], [9.23, 9.322, 11.78], [6.854, 7.806, 7.535], [10.115, 5.268, 9.16], [3.977, 0.827, 9.458], [5.486, 8.51, 11.528], [9.142, 8.653, 8.631], [6.147, 5.694, 6.261], [2.276, 0.732, 5.831], [8.913, 0.657, 7.598], [0.058, 5.932, 11.595], [10.33, 0.14, 5.453], [-0.298, 2.022, 15.008], [8.212, 4.478, 7.504], [8.909, 0.198, 10.938], [4.796, 1.503, 5.681], [8.58, 4.252, 11.502], [2.027, 4.667, 6.751], [3.358, 7.129, 10.224], [5.554, 5.869, 17.386], [3.682, 0.671, 13.053], [0.05, 9.358, 9.051], [6.067, 3.142, 9.477], [1.057, 10.434, 12.314], [6.906, 4.04, 14.732], [3.16, 9.165, 11.768], [6.69, 4.342, 6.962], [7.545, 0.778, 5.337], [4.416, 7.71, 6.066], [2.776, 3.269, 6.341], [6.431, 5.52, 14.292], [5.593, 3.934, 8.104], [2.401, 5.958, 5.783], [9.656, 5.201, 7.613], [9.346, 6.672, 7.002], [6.602, 5.727, 12.7], [8.824, 0.057, 6.066], [0.372, 6.352, 13.14], [0.333, 9.025, 11.832], [0.782, 8.565, 10.286], [1.202, 10.078, 6.158], [2.55, 5.073, 8.239], [4.798, 6.534, 8.383], [7.998, 6.261, 10.426], [5.108, 1.909, 9.927], [6.364, 1.635, 6.094], [6.037, 4.268, 10.641], [6.475, 1.238, 7.676], [7.187, 5.152, 11.34], [3.366, 1.736, 6.448], [7.773, 1.135, 8.66], [0.888, 9.844, 7.749], [4.134, 8.517, 10.622], [8.456, 7.984, 7.326], [6.737, 3.186, 5.849], [1.616, 5.564, 13.71], [7.619, 0.122, 9.913], [1.851, 8.677, 5.565], [3.706, 3.533, 20.74], [3.708, 2.545, 24.457], [8.974, 10.25, 21.19], [7.129, 3.389, 20.743], [0.336, 8.867, 20.7], [1.956, 1.397, 24.881], [0.192, 2.394, 19.081], [5.507, 9.764, 21.107], [1.954, 10.463, 23.354], [5.46, 10.461, 23.352], [0.978, 7.811, 18.907], [3.707, 3.798, 22.876], [4.954, 8.764, 14.48], [5.459, 9.088, 24.822], [8.958, 9.087, 24.834], [7.218, 9.05, 22.871], [1.555, 3.623, 16.906], [1.955, 6.649, 24.883], [3.131, 10.015, 19.018], [3.707, 1.074, 23.066], [8.955, 5.207, 23.358], [7.207, 6.326, 23.063], [5.458, 1.396, 24.88], [1.966, 10.302, 21.24], [7.356, 9.005, 20.696], [3.707, 7.796, 24.454], [2.067, 6.315, 19.773], [0.199, 9.05, 22.871], [7.21, 3.8, 22.874], [0.204, 5.276, 19.413], [7.76, 9.975, 18.918], [5.352, 2.475, 20.835], [0.206, 1.077, 23.065], [1.954, 5.209, 23.361], [3.706, 6.323, 23.068], [0.18, 3.697, 20.76], [5.41, 5.006, 21.18], [5.459, 3.838, 24.828], [1.927, 2.466, 21.015], [7.209, 1.077, 23.062], [3.28, 2.447, 18.84], [6.573, 10.801, 13.235], [0.206, 3.798, 22.878], [1.953, 9.089, 24.822], [5.457, 6.648, 24.881], [7.209, 2.544, 24.456], [5.457, 5.21, 23.358], [5.387, 6.024, 19.367], [3.708, 9.048, 22.871], [3.563, 4.964, 19.226], [9.172, 7.743, 20.597], [1.871, 1.068, 19.536], [8.881, 4.96, 21.19], [0.278, 10.295, 19.263], [9.005, 2.454, 21.039], [7.209, 7.796, 24.454], [1.944, 4.967, 21.275], [8.953, 3.836, 24.832], [9.042, 1.095, 19.51], [5.318, 7.45, 16.099], [0.204, 7.797, 24.455], [1.973, 7.717, 21.214], [8.954, 6.644, 24.883], [8.957, 10.458, 23.356], [8.957, 1.393, 24.883], [0.205, 6.324, 23.067], [3.633, 9.07, 20.716], [0.523, 7.343, 16.005], [7.159, 4.764, 19.192], [8.775, 6.118, 19.476], [1.957, 3.838, 24.833], [0.206, 2.543, 24.46], [9.551, 6.201, 14.1], [1.912, 1.182, 17.177], [6.514, 3.451, 17.112], [8.851, 1.448, 11.893], [6.216, 9.008, 16.984], [8.132, 2.092, 13.839], [3.97, 7.439, 19.64], [9.218, 7.177, 15.78], [7.665, 10.182, 16.946], [7.398, 2.181, 19.04], [4.883, 5.843, 14.705], [-0.164, 2.466, 16.758], [6.881, 7.311, 19.788], [1.771, 9.08, 17.185], [8.974, 3.618, 16.891], [3.361, 7.481, 16.532], [8.78, 9.058, 15.856], [0.684, 7.954, 12.97], [5.129, 9.783, 13.013], [9.355, 0.869, 17.386], [2.718, 5.358, 15.579], [4.053, 3.125, 16.404], [7.165, 6.729, 15.14], [7.038, 1.162, 16.071]]}, "run_times": ["melt and quench of 2 cells with the learned potential PET-MAD, 64 runs (168 atoms): 2,417 to 5,120 s each on 4 vCPUs (AMD EPYC, Intel Xeon).", "r²SCAN relaxation, 127 runs (168 atoms): 125 to 1,059 s each on 16 vCPUs (AMD EPYC, Intel Xeon).", "HSE06 single point, 4 runs (168 atoms): 414 to 1,059 s each on 16 vCPUs (AMD EPYC, Intel Xeon)."]}